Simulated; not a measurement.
{"formula": "Na2AgPaTe4", "space_group": "P2/m", "property": "spin–orbit splittings at the band edges", "method": {"name": "r²SCAN with spin–orbit coupling", "program": "dft", "known_error": "In our tests on 11 semiconductors with no atom heavier than tellurium, r²SCAN's split-off energies were typically 5% under the measured ones (in Carrier and Wei, arXiv:cond-mat/0403409), while its gaps are usually too narrow, and its spin splittings have had only one test against measurement (Sakano et al., arXiv:1205.3005)."}, "notes": ["The bands, and so the gap, were made self-consistent with spin–orbit coupling, with no atom moved.", "The crystal has an inversion, which with time reversal keeps every level twofold, so no band's spins are split.", "Coordinates of k are in the reciprocal axes of the conventional cell.", "The remaining notes are on the crystal's structure and ground state.", "Few compounds of Pa have been made, so a missing competing phase is likelier than usual.", "The ground state's two gaps alone don't show whether spin–orbit coupling has inverted the bands.", "r²SCAN+rVV10 puts Cu's and Ag's filled d levels too high, so such a compound's gap is typically 0.6 to 1.1 eV too narrow, and can close.", "With spin–orbit coupling a gap in r²SCAN+rVV10 is usually too narrow, unless the bands are inverted, so it needn't be nearer the real one than the gap without."], "caution": "Some of these results are doubtful; see the notes after them.", "structure": {"cell": {"a": 7.335, "b": 4.441, "c": 7.801, "beta": 109.01}, "sites": [["Na", "1a", 0, 0, 0], ["Na", "1e", 0.5, 0.5, 0], ["Ag", "1f", 0, 0.5, 0.5], ["Pa", "1g", 0.5, 0, 0.5], ["Te", "2m", 0.2474, 0, 0.7262], ["Te", "2n", 0.2594, 0.5, 0.2652]], "relaxed_in": "r²SCAN+rVV10", "starting_structure": "a calculated one from the Alexandria database"}, "values": {"r²SCAN_gap_without_the_coupling_eV": 0.31, "r²SCAN_gap_with_the_coupling_eV": 0.13, "valence_top_at": "Γ", "conduction_bottom_at": "zone-boundary point k = (0.5, 0.5, −0.5)", "valence_spin_splitting_meV": 0, "valence_spin_splitting_coefficient_α_eV_Å": 0, "conduction_spin_splitting_meV": 0, "conduction_spin_splitting_coefficient_α_eV_Å": 0}, "ground_state": {"method": "r²SCAN+rVV10", "program": "dft", "energy_above_hull_meV_per_atom": 64, "magnetic_order": "none"}, "notes_on_the_results": {"notes": ["In so narrow a gap the coupling may have inverted the bands, which this calculation doesn't check.", "Without the coupling, the conduction edge at the zone-boundary point k = (0.5, 0.5, −0.5) has three levels within 341 meV. With it, the second pair of levels there lies 451 meV higher than the first, and the third 686 meV higher. The closest fit to one threefold level has a split-off energy of 518 meV. That doesn't count as a value, since they may be unrelated f levels of Pa.", "Without the coupling, the valence edge isn't a threefold level that lies clear of the other bands, so it gets no split-off energy."]}, "run_times": {"this_property": ["r²SCAN single point, 2 runs (8 atoms): 9 s (36 k-points) and 22 s (168 k-points) on 4 vCPUs (Intel Xeon).", "r²SCAN single point with band energies (8 atoms, 96 k-points, bands at 145 k-points): 10 s on 16 vCPUs (Intel Xeon).", "r²SCAN single point with band energies (8 atoms, 96 k-points, bands at 10 k-points): 19 s on 4 vCPUs (Intel Xeon).", "r²SCAN+SOC single point with band energies (8 atoms, 60 k-points, with a search for the band edges over many further k-points): 10 s on 16 vCPUs (Intel Xeon).", "Together these used 8.7 vCPU-minutes."]}}